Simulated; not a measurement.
{"formula": "Mg2Pd3Pt4", "space_group": "C2/m", "property": "plasma frequency and Fermi velocity", "method": {"name": "r²SCAN", "program": "The DFT code and BoltzTraP2 26.3.1", "known_error": "In our tests on 28 metals, its plasma frequencies missed the measured ones by 13% in the median and were mostly too high, most of all in the magnets Fe and FeSn, at 1.7 and 2.6 times the measured."}, "notes": ["BoltzTraP2 interpolated the bands from 3232 irreducible k-points. The sums over the Fermi surface are at 300 K, without spin–orbit coupling. The plasma frequency is Drude's, unscreened. All electrons are taken to have one mean free path λ, which isn't calculated. Correlations that make electrons heavier are left out."], "values": {"plasma_frequency_eV": 3.36, "rms_fermi_velocity_1e5_m_per_s": 3.04, "resistivity_times_mean_free_path_1e-16_ohm_m2": 15.7, "lowest_plasma_frequency_eV": 2.98, "highest_plasma_frequency_eV": 3.98, "resistivity_times_mean_free_path_along_best_axis_1e-16_ohm_m2": 12.0, "resistivity_times_mean_free_path_along_worst_axis_1e-16_ohm_m2": 18.7}, "structure": {"cell": {"a": 8.832, "b": 3.948, "c": 8.329, "beta": 109.25}, "sites": [["Mg", "4i", 0.3361, 0, 0.7795], ["Pd", "2a", 0, 0, 0], ["Pd", "4i", 0.3334, 0, 0.4473], ["Pt", "4i", 0.0048, 0, 0.6681], ["Pt", "4i", 0.3322, 0, 0.1104]], "relaxed_in": "r²SCAN", "starting_structure": "a calculated one from the Alexandria database"}, "ground_state": {"method": "r²SCAN", "program": "dft", "energy_above_hull_meV_per_atom": 34, "magnetic_order": "none"}, "notes_on_the_results": {"notes": ["The plasma frequency is 3.98 eV at 2° from c, 3.05 at 2° from the normal to the bc plane and 2.98 along b, with a root mean square of 3.36. On their own k-mesh, these sums have 0.71 states per eV and atom at the Fermi level.", "The resistivity times λ is 12.0 × 10⁻¹⁶ Ω m² at 5° from c, 18.4 along b and 18.7 at 5° from the normal to the bc plane, with a harmonic mean of 15.7."]}, "run_times": {"this_property": ["r²SCAN single point with band energies, 9 runs (9 atoms, 320 k-points): from 11 s (bands at 164 k-points) to 59 s (bands at 1,078 k-points) on 16 vCPUs (AMD EPYC), summing to 3.5 min.", "BoltzTraP2, band interpolation and Boltzmann transport, 3 runs (9 atoms): from 5 s (8 bands, 164 irreducible k-points) to 9 s (8 bands, 1,101 irreducible k-points) on 4 vCPUs (AMD EPYC), summing to 20 s.", "BoltzTraP2, band interpolation and Boltzmann transport (9 atoms, 8 bands, 3,232 irreducible k-points): 34 s on 32 vCPUs (AMD EPYC).", "Together these used 75 vCPU-minutes."]}}